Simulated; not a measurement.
{"formula": "CuScSnS3", "space_group": "P2_1/m", "property": "refractive index and optical absorption", "method": {"name": "r²SCAN by independent particles, moved to HSE06's gap, without excitons, local fields, phonons or spin–orbit coupling", "program": "dft", "known_error": "In our tests on 54 crystals with direct gaps over 1.2 eV, it missed the refractive index measured below the gap by 3% on average, while Abbe numbers were about a quarter too high, and absorption near the edge was often only half the measured."}, "notes": ["The onsets share the error of HSE06's gap. In our tests on 80 compounds of Cu or Ag, HSE06 missed the measured gap by 0.35 eV on average, and was usually too narrow.", "Coordinates of k are in the reciprocal axes of the conventional cell.", "The remaining notes are on the crystal's structure and ground state.", "r²SCAN puts Cu's and Ag's filled d levels too high, so such a compound's gap is typically 0.6 to 1.1 eV too narrow, and can close."], "caution": "Some of these results are doubtful; see the notes after them.", "values": {"refractive_index_at_long_wavelengths": 3.06, "electronic_permittivity": 9.39, "refractive_index_at_589_nm": 3.53, "refractive_index_at_589_nm_by_polarisation": {"nearly perpendicular to the bc plane": 3.27, "along b": 3.49, "at 7° from c": 3.8}, "birefringence_at_long_wavelengths": 0.278, "birefringence_at_589_nm": 0.534, "abbe_number": null, "onset_of_direct_absorption_at_1_per_μm_eV": 2.25, "onset_above_band_gap_eV": 0.46, "onset_of_direct_absorption_at_10_per_μm_eV": 2.65, "direct_absorption_at_589_nm_per_μm": 0.45, "efficiency_of_an_ideal_solar_cell_0.5_μm_thick_by_direct_absorption_percent": 15.6}, "structure": {"cell": {"a": 7.917, "b": 3.778, "c": 8.392, "beta": 104.85}, "sites": [["Cu", "2e", 0.085, 0.25, 0.0871], ["Sc", "2e", 0.6774, 0.25, 0.6667], ["Sn", "2e", 0.2023, 0.25, 0.7315], ["S", "2e", 0.1109, 0.25, 0.3688], ["S", "2e", 0.5574, 0.25, 0.3434], ["S", "2e", 0.7715, 0.25, 0.9791]], "relaxed_in": "r²SCAN", "starting_structure": "a calculated one from the Open Quantum Materials Database"}, "ground_state": {"method": "r²SCAN", "program": "dft", "energy_above_hull_meV_per_atom": 62, "magnetic_order": "none"}, "notes_on_the_results": {"notes": ["Every transition is moved up by 0.76 eV, which makes the least direct gap 1.83 eV, as in HSE06. The band gap in HSE06 is 1.79 eV, and without phonons nothing is absorbed between the two.", "The transition across r²SCAN's least direct gap, at a point near k = (0.02, 0, −0.21), is weak: its Kane energy 2|p|²/m is 0.03 eV, as a mean over polarisations. The first transition at that point whose mean Kane energy is 1 eV or more lies 1.82 eV higher.", "Direct absorption that is under 1 per μm, but can still matter in a thick piece, begins at the least direct gap of 1.83 eV.", "Some polarisation reaches 1 per μm at 1.88 eV, but from 1.89 to 2.21 eV none does, and only at 2.38 eV do they all. The first polarisation lies along b and the last at 22° from a, 90° apart. In between, the strongest absorption falls back to 0.32 per μm, at 2.03 eV.", "Up to 9 eV, the mean ε₂, smoothed by 0.1 eV, has peaks of 13 at 3.5 eV, 13 at 4.3 eV and 11 at 5.7 eV.", "Light of 589 nm lies above the direct gap, so the index there is the real part of a complex one, which we haven't tested and which can change fast with the wavelength. The mean index rises by 0.6333 from 656 to 486 nm, for an Abbe number of 4.0, which doesn't count, since the crystal absorbs at or near those wavelengths.", "Sunlight (AM1.5G) offers 19.9 mA/cm² above the band gap of 1.79 eV, of which a film 500 nm thick on a mirror, with no reflection at its front, absorbs 11.5. With only the radiative loss of a perfect absorber with that gap, a film's efficiency would be 15.6%.", "A weaker band lies below the main absorption, and the onset at 1 per μm may be either's.", "The remaining notes are on the crystal's structure and ground state.", "The crystal's relaxation moved far from the starting structure."]}, "run_times": {"this_property": ["HSE06 single point with band energies (12 atoms, 72 k-points, bands at 7 k-points): 32 s on 16 vCPUs (Intel Xeon).", "r²SCAN single point with independent-particle optics (12 atoms, 72 k-points, 36-point k-mesh for the optics, 119 bands, k·p interpolation between the k-points): 41 s on 4 vCPUs (Intel Xeon).", "r²SCAN single point with independent-particle optics (12 atoms, 72 k-points, 1 k-point for the optics, 28 empty bands): 24 s on 4 vCPUs (Intel Xeon).", "Together these used 13 vCPU-minutes."]}}